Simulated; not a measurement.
{"material": "amorphous SiO₂/largely crystalline HfO₂ with an oxide layer of 75% U and 25% B", "family": "dipole layers between amorphous silica and largely crystalline hafnia", "design": {"dopant": "U", "codopant": "B", "share": 25}, "added_cations_1e14_per_cm2": {"B": 1.81, "U": 5.44}, "method": "Learned potentials made this structure. NEP89 quenched the two films, and PET-MAD relaxed them, and then, with every mass set to 25 u, melted the middle of the stack at 5000 K, held it at 3200 K for 4.5 ps, cooled it to 1400 K in 9 ps and then to 100 K, and relaxed it. r²SCAN at 500 eV (PAW, Γ point, dipole correction) then relaxed it for up to 12 steps, towards 0.12 eV/Å. Atoms tagged 0 stayed where the potentials put them, and those tagged 2 moved as one body. The undoped stacks' and crystalline oxides' values were calculated beforehand in the DFT code, with the same PAW files. A threshold shift is the vacuum step of a blank, which is the same stack with a layer of HfO₂, less this stack's.", "check_against_measurements": "This method missed its check: for six elements, differences between mean shifts were 0.32 V off, where 0.25 was allowed and predicting no change gives 0.44. That supports a large change's direction, and not its size. The other quantities are unchecked. No measured shift was compared for B. No measured shift was compared for U.", "limits": "There is no silicon channel, gate metal or fixed charge, and the layer was put at the interface by hand. The potentials have no explicit long-range electrostatics. PET-MAD's energies favour large dipoles more than r²SCAN's do, so it probably exaggerates differences between layers. The slab's free faces can set its gap. The melt's height is fixed by an assumed volume for each oxide, which the added thickness mostly repeats.", "note": "This is one small glass. Its step scatters from glass to glass by 0.6 to 1.2 V, depending on the layer, so only the mean of many is a prediction. A state's shares are as the DFT code divides it among the atoms, and another division would give other shares.", "zero_of_the_shifts": "The blank only adds HfO₂ to HfO₂, which should shift nothing, yet its vacuum step lies 0.26 ± 0.05 V from that of the stack with no layer, for an unknown cause. So the zero of these shifts is unsure by about that much, and those from the blank were mostly more negative than the measured ones.", "threshold_shift_of_all_cells_V": {"mean": -0.336, "standard_error": 0.064, "cells": 117, "mean_from_the_stack_with_no_layer": -0.076}, "r2SCAN": {"vacuum_step_hafnia_less_silica_eV": -1.085, "slab_gap_eV": 1.687, "highest_filled_state_shares": {"O": 0.95, "Si": 0.0, "Hf": 0.05, "B": 0.0, "U": 0.0}, "lowest_empty_state_shares": {"O": 0.09, "Si": 0.0, "Hf": 0.0, "B": 0.0, "U": 0.9}, "threshold_shift_V": -0.737, "largest_force_left_eV_per_angstrom": 0.625, "dopants": {"B": {"effective_coordination_number": 2.99, "oxygen_bond_angstrom": 1.366, "share_of_its_oxygens_on_Si": 0.33, "share_of_its_oxygens_on_Hf": 0.33}, "U": {"effective_coordination_number": 3.13, "oxygen_bond_angstrom": 1.914, "share_of_its_oxygens_on_Si": 0.2, "share_of_its_oxygens_on_Hf": 0.3}}, "Si_O_Si_bridges": 44, "oxygens_on_one_Si": 8, "O_O_bonds": 0}, "structure_from_the_learned_potentials": {"cell_angstrom": [10.5, 10.5, 30.0], "elements": "O O Si O O O O O O Si Si Si Si O O Si O Si O O O Si Si O O Si O O Si O O O O Si O Si Si O O Si O O O O O O O O Si O O O Si O O O O Si Si Si Si O Si Si O O O O O Si O O Hf O O Hf O Hf Hf O O O Hf Hf O O Hf O Hf O Hf O O O Hf O Hf O O O O O Hf O O O O O O O O O O O O O O O O Hf O O Hf Hf O O O Hf O O Hf Hf O O O Hf O O Hf Hf O Hf Hf Hf B O O U O B O O O O O O O O O O U O O O O U U O O U O U O", "tags": "11001001010010001110111011101010100111100110100101100101011000010011101021212121212121112222221211111221222211121111211111121122221122221221212211111111111111111111111111111", "positions_angstrom": [[9.219, 4.149, 16.532], [4.447, 8.731, 9.905], [0.344, 5.976, 6.239], [9.718, 9.804, 5.428], [4.157, 1.766, 10.096], [4.152, 6.838, 7.926], [7.251, 0.693, 5.312], [9.412, 2.188, 9.641], [0.529, 8.757, 7.546], [8.345, 10.058, 10.784], [0.458, 9.596, 8.918], [3.5, 6.407, 6.499], [5.763, 6.273, 12.851], [6.832, 5.11, 6.789], [0.654, 3.058, 7.971], [5.507, 4.121, 6.658], [7.051, 10.185, 9.797], [9.272, 7.726, 12.365], [7.865, 5.427, 9.265], [6.113, 8.684, 7.932], [4.119, 4.079, 10.402], [5.174, 3.019, 9.657], [7.978, 5.287, 10.921], [4.323, 5.068, 6.042], [0.302, 8.11, 12.082], [1.623, 8.832, 11.596], [6.497, 6.886, 14.191], [5.189, 3.599, 8.166], [0.45, 2.091, 9.209], [5.562, 2.706, 5.786], [6.7, 2.67, 10.101], [8.28, 10.356, 7.515], [3.55, 1.438, 13.77], [6.818, 10.139, 8.198], [4.544, 0.043, 5.396], [6.124, 7.09, 15.767], [3.082, 2.841, 10.786], [4.442, 9.802, 12.504], [9.576, 9.558, 9.83], [5.759, 1.071, 5.949], [3.595, 9.379, 7.546], [6.634, 5.331, 11.84], [8.608, 3.843, 11.359], [9.48, 6.137, 7.169], [2.746, 3.088, 12.325], [8.721, 3.647, 7.519], [3.735, 7.748, 5.537], [1.573, 9.156, 9.998], [0.486, 8.895, 5.912], [8.323, 1.03, 11.526], [2.896, 7.855, 11.789], [1.92, 6.02, 6.717], [4.563, 8.34, 8.35], [6.781, 6.032, 16.824], [1.916, 9.595, 5.467], [1.813, 6.445, 14.805], [0.292, 7.362, 5.343], [4.358, 8.51, 11.501], [3.244, 10.385, 13.46], [8.717, 0.44, 6.044], [3.476, 9.358, 5.918], [0.119, 4.393, 5.76], [10.071, 3.192, 6.755], [8.214, 2.429, 10.691], [9.642, 1.796, 6.042], [0.574, 0.648, 8.542], [5.547, 7.542, 11.888], [4.947, 0.196, 18.896], [1.894, 10.147, 12.54], [8.234, 5.179, 7.656], [8.285, 8.967, 11.983], [5.866, 0.78, 7.545], [6.6, 5.884, 23.161], [8.34, 5.474, 19.081], [4.851, 6.997, 22.87], [6.7, 6.754, 19.288], [6.598, 4.511, 24.633], [4.837, 4.189, 20.563], [1.352, 3.22, 24.261], [6.617, 8.278, 20.79], [3.102, 4.511, 24.632], [7.634, 4.718, 14.577], [8.351, 8.47, 24.257], [3.139, 1.584, 19.397], [1.353, 9.725, 22.675], [3.092, 3.078, 20.891], [8.389, 4.167, 20.592], [10.122, 3.021, 20.891], [3.1, 5.884, 23.159], [3.1, 9.761, 24.633], [10.101, 0.637, 23.157], [10.101, 4.513, 24.634], [3.101, 2.07, 24.688], [6.601, 7.32, 24.686], [1.357, 9.245, 20.578], [1.352, 4.475, 22.678], [9.996, 6.806, 19.32], [10.127, 5.592, 21.016], [3.108, 9.739, 14.959], [6.438, 8.585, 16.296], [8.355, 7.996, 18.993], [8.349, 4.475, 22.679], [8.351, 3.22, 24.261], [0.805, 5.076, 18.808], [10.101, 2.072, 24.685], [3.1, 7.32, 24.684], [4.851, 1.749, 22.871], [10.101, 7.323, 24.685], [10.01, 6.804, 17.021], [0.841, 1.205, 14.921], [3.244, 8.341, 20.708], [8.349, 9.725, 22.673], [1.369, 7.644, 19.194], [10.112, 0.305, 21.017], [8.291, 0.283, 19.075], [5.57, 0.49, 16.085], [8.35, 7.0, 22.87], [6.642, 5.614, 21.031], [10.063, 8.281, 20.807], [6.662, 1.662, 19.336], [3.011, 5.622, 20.833], [6.611, 3.084, 20.797], [10.065, 1.531, 19.372], [6.6, 0.634, 23.161], [2.476, 3.414, 14.595], [3.129, 0.341, 20.971], [10.1, 9.763, 24.627], [1.352, 8.47, 24.258], [4.85, 9.722, 22.676], [1.352, 1.752, 22.87], [8.346, 9.415, 20.531], [1.324, 4.097, 20.594], [4.852, 4.473, 22.676], [6.602, 2.07, 24.687], [6.601, 9.761, 24.632], [4.851, 8.468, 24.26], [0.196, 9.15, 16.164], [8.35, 1.751, 22.87], [3.1, 0.634, 23.162], [3.346, 6.914, 19.194], [1.35, 7.0, 22.869], [4.96, 9.441, 20.532], [10.1, 5.885, 23.162], [4.852, 3.219, 24.259], [1.543, 5.051, 17.653], [8.946, 6.471, 11.408], [3.08, 8.768, 17.463], [7.073, 3.824, 16.02], [10.309, 4.607, 14.127], [2.928, 2.632, 13.578], [1.158, 4.453, 16.484], [2.836, 0.99, 17.206], [1.216, 10.45, 18.983], [4.968, 5.555, 19.103], [6.551, 0.37, 21.005], [5.064, 8.065, 18.836], [1.396, 2.565, 19.148], [4.4, 5.579, 13.363], [4.806, 4.266, 15.734], [9.251, 7.326, 13.94], [10.084, 6.008, 15.344], [6.583, 2.669, 17.347], [10.396, 1.421, 17.248], [8.43, 2.74, 19.11], [2.729, 5.712, 17.577], [3.321, 5.335, 15.206], [4.653, 9.62, 16.763], [8.482, 2.216, 15.15], [4.786, 2.695, 19.132], [1.414, 10.328, 16.668], [4.481, 7.074, 15.84], [10.322, 2.709, 15.579], [1.592, 2.513, 10.243]]}, "structure_after_r2SCAN": {"cell_angstrom": [10.5, 10.5, 30.0], "elements": "O O Si O O O O O O Si Si Si Si O O Si O Si O O O Si Si O O Si O O Si O O O O Si O Si Si O O Si O O O O O O O O Si O O O Si O O O O Si Si Si Si O Si Si O O O O O Si O O Hf O O Hf O Hf Hf O O O Hf Hf O O Hf O Hf O Hf O O O Hf O Hf O O O O O Hf O O O O O O O O O O O O O O O O Hf O O Hf Hf O O O Hf O O Hf Hf O O O Hf O O Hf Hf O Hf Hf Hf B O O U O B O O O O O O O O O O U O O O O U U O O U O U O", "tags": "11001001010010001110111011101010100111100110100101100101011000010011101021212121212121112222221211111221222211121111211111121122221122221221212211111111111111111111111111111", "positions_angstrom": [[9.026, 3.5, 15.924], [4.452, 8.663, 9.915], [0.344, 5.976, 6.239], [9.718, 9.804, 5.428], [4.111, 1.56, 9.731], [4.152, 6.838, 7.926], [7.251, 0.693, 5.312], [9.37, 2.133, 9.586], [0.529, 8.757, 7.546], [8.347, 9.993, 10.786], [0.458, 9.596, 8.918], [3.5, 6.407, 6.499], [5.575, 5.792, 12.607], [6.832, 5.11, 6.789], [0.654, 3.058, 7.971], [5.507, 4.121, 6.658], [7.054, 10.146, 9.801], [9.179, 7.594, 12.387], [7.877, 5.414, 9.233], [6.113, 8.684, 7.932], [4.094, 3.785, 10.488], [5.15, 2.862, 9.576], [7.872, 5.15, 10.848], [4.323, 5.068, 6.042], [0.21, 7.838, 11.957], [1.548, 8.59, 11.556], [6.505, 6.202, 13.892], [5.189, 3.599, 8.166], [0.418, 2.084, 9.2], [5.562, 2.706, 5.786], [6.667, 2.498, 10.043], [8.28, 10.356, 7.515], [3.397, 0.91, 14.156], [6.818, 10.139, 8.198], [4.544, 0.043, 5.396], [6.164, 6.232, 15.479], [3.108, 2.479, 10.688], [4.423, 9.491, 12.514], [9.572, 9.527, 9.818], [5.759, 1.071, 5.949], [3.595, 9.379, 7.546], [6.392, 4.978, 11.471], [8.576, 3.753, 11.305], [9.48, 6.137, 7.169], [3.093, 2.123, 12.228], [8.721, 3.647, 7.519], [3.735, 7.748, 5.537], [1.542, 9.114, 10.017], [0.486, 8.895, 5.912], [8.356, 0.968, 11.526], [2.817, 7.593, 11.65], [1.92, 6.02, 6.717], [4.563, 8.34, 8.35], [6.892, 4.933, 16.095], [1.916, 9.595, 5.467], [1.734, 5.98, 14.729], [0.292, 7.362, 5.343], [4.292, 8.251, 11.451], [3.238, 9.908, 13.548], [8.717, 0.44, 6.044], [3.476, 9.358, 5.918], [0.119, 4.393, 5.76], [10.071, 3.192, 6.755], [8.178, 2.333, 10.649], [9.642, 1.796, 6.042], [0.574, 0.648, 8.542], [5.39, 7.191, 11.831], [5.052, -0.316, 18.677], [1.87, 9.771, 12.643], [8.234, 5.179, 7.656], [8.291, 8.907, 11.995], [5.866, 0.78, 7.545], [6.682, 5.359, 22.99], [8.356, 5.014, 18.94], [4.933, 6.472, 22.698], [6.769, 6.306, 19.273], [6.681, 3.986, 24.462], [4.924, 3.701, 20.373], [1.434, 2.695, 24.09], [6.672, 7.794, 20.701], [3.184, 3.986, 24.46], [6.782, 3.316, 13.76], [8.433, 7.946, 24.085], [3.277, 1.103, 19.213], [1.436, 9.201, 22.503], [3.211, 2.56, 20.715], [8.476, 3.658, 20.413], [10.209, 2.506, 20.7], [3.182, 5.359, 22.987], [3.182, 9.236, 24.462], [10.183, 0.112, 22.986], [10.183, 3.989, 24.462], [3.183, 1.545, 24.516], [6.683, 6.795, 24.514], [1.421, 8.716, 20.415], [1.434, 3.95, 22.506], [10.04, 6.303, 19.198], [10.195, 5.072, 20.855], [3.204, 9.054, 14.942], [6.577, 7.602, 16.245], [8.407, 7.528, 18.883], [8.431, 3.95, 22.507], [8.433, 2.695, 24.089], [0.745, 4.516, 18.637], [10.183, 1.547, 24.514], [3.182, 6.795, 24.512], [4.933, 1.224, 22.699], [10.183, 6.798, 24.513], [9.97, 6.301, 16.911], [0.733, 0.583, 14.72], [3.332, 7.817, 20.488], [8.431, 9.2, 22.502], [1.413, 7.091, 19.058], [10.206, -0.208, 20.83], [8.396, -0.196, 18.901], [5.756, -0.388, 15.811], [8.432, 6.475, 22.698], [6.693, 5.091, 20.899], [10.133, 7.772, 20.673], [6.77, 1.179, 19.144], [3.067, 5.096, 20.601], [6.694, 2.586, 20.606], [10.149, 1.054, 19.184], [6.682, 0.11, 22.989], [2.057, 2.912, 14.209], [3.234, -0.178, 20.77], [10.182, 9.238, 24.455], [1.434, 7.946, 24.086], [4.932, 9.197, 22.504], [1.434, 1.227, 22.699], [8.436, 8.95, 20.378], [1.42, 3.579, 20.42], [4.934, 3.948, 22.504], [6.684, 1.545, 24.515], [6.684, 9.236, 24.46], [4.933, 7.943, 24.088], [0.278, 8.666, 16.148], [8.433, 1.226, 22.698], [3.182, 0.11, 22.99], [3.393, 6.415, 18.964], [1.432, 6.475, 22.697], [5.019, 8.972, 20.372], [10.182, 5.361, 22.99], [4.934, 2.694, 24.088], [1.459, 4.504, 17.475], [8.649, 6.363, 11.515], [3.148, 8.151, 17.391], [6.792, 2.765, 15.433], [10.074, 4.501, 13.788], [2.829, 2.001, 13.539], [0.997, 4.0, 16.278], [2.976, 0.443, 17.065], [1.25, 9.902, 18.787], [5.068, 5.108, 18.92], [6.634, -0.124, 20.812], [5.181, 7.589, 18.659], [1.518, 2.044, 18.98], [4.225, 5.12, 13.2], [4.472, 3.505, 15.481], [9.217, 7.163, 13.96], [9.952, 5.604, 15.207], [6.725, 1.924, 17.054], [10.494, 1.028, 17.049], [8.517, 2.268, 18.908], [2.694, 5.084, 17.43], [3.141, 4.752, 15.026], [4.825, 8.84, 16.674], [8.471, 1.371, 14.806], [4.901, 2.234, 18.911], [1.533, 9.831, 16.576], [4.534, 6.33, 15.699], [10.256, 2.099, 15.252], [1.542, 2.457, 10.285]]}, "run_times": ["melt and quench of 2 cells with the learned potential PET-MAD, 64 runs (173 atoms): 2,401 to 6,276 s each on 4 vCPUs (AMD EPYC, Intel Xeon).", "r²SCAN relaxation, 126 runs (173 atoms): 574 to 7,458 s each on 16 vCPUs (AMD EPYC, Intel Xeon).", "HSE06 single point, 4 runs (173 atoms): 693 to 2,666 s each on 16 vCPUs (AMD EPYC, Intel Xeon)."]}